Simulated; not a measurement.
{"formula": "MgO", "space_group": "Ibam", "property": "spin–orbit splittings at the band edges", "method": {"name": "r²SCAN with spin–orbit coupling", "program": "dft", "known_error": "In our tests on 11 semiconductors with no atom heavier than tellurium, r²SCAN's split-off energies were typically 5% under the measured ones (in Carrier and Wei, arXiv:cond-mat/0403409), while its gaps are usually too narrow, and its spin splittings have had only one test against measurement (Sakano et al., arXiv:1205.3005)."}, "notes": ["The bands, and so the gap, were made self-consistent with spin–orbit coupling, with no atom moved.", "The crystal has an inversion, which with time reversal keeps every level twofold, so no band's spins are split.", "The remaining notes are on the crystal's structure and ground state.", "The gap in r²SCAN is typically 20 to 30% too narrow, by our tests."], "values": {"r²SCAN_gap_without_the_coupling_eV": 3.84, "r²SCAN_gap_with_the_coupling_eV": 3.84, "valence_top_at": "Γ", "conduction_bottom_at": "Γ", "valence_spin_splitting_meV": 0, "valence_spin_splitting_coefficient_α_eV_Å": 0, "conduction_spin_splitting_meV": 0, "conduction_spin_splitting_coefficient_α_eV_Å": 0}, "measured": ["Measured on MgO (Fm-3m): band gap 7.77 eV (reflectance).", "Measured on MgO (rock salt, Fm-3m): band gap 7.7 eV.", "Measured on MgO (rocksalt, Fm-3m): band gap 7.67 eV (direct)."], "structure": {"cell": {"a": 6.083, "b": 21.391, "c": 4.168}, "sites": [["Mg", "8j", 0.165, 0.1282, 0], ["Mg", "8j", 0.1657, 0.2906, 0], ["Mg", "8j", 0.1671, 0.4524, 0], ["O", "8j", 0.1656, 0.8717, 0], ["O", "8j", 0.1658, 0.7094, 0], ["O", "8j", 0.1713, 0.5475, 0]], "relaxed_in": "r²SCAN", "starting_structure": "a calculated one from the Alexandria database"}, "ground_state": {"method": "r²SCAN", "program": "dft", "energy_above_hull_meV_per_atom": 91, "magnetic_order": "none"}, "notes_on_the_results": {"notes": ["Without the coupling, neither edge is a threefold level that lies clear of the other bands, so no split-off energy is given.", "The remaining notes are on the crystal's structure and ground state.", "The crystal lies 91 meV per atom above another structure of this formula, a measured one (COD 9006768) in space group Fm-3m."]}, "run_times": {"this_property": ["r²SCAN+SOC single point with band energies (24 atoms, 36 k-points, with a search for the band edges over many further k-points): 14 s on 16 vCPUs (AMD EPYC)."]}}